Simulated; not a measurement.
{"formula": "Na8As2S", "space_group": "C2/m", "property": "effective masses", "method": {"name": "r²SCAN without spin–orbit coupling or phonons, as the bare bands' conductivity masses, averaged over each edge's carriers at 300 K", "program": "The DFT code and BoltzTraP2 26.3.1", "known_error": "In our tests against HSE06 with spin–orbit coupling, r²SCAN's mean masses were 8% off for the electrons of 12 semiconductors and 13% off for the holes of nine, which were mostly too light."}, "notes": ["A carrier's mass is the harmonic mean over directions.", "The distance to the next band is the least at one k-point, among the states within 0.1 eV of the edge.", "Coordinates of k are in the reciprocal axes of the conventional cell."], "structure": {"cell": {"a": 17.136, "b": 4.896, "c": 6.736, "beta": 112.5}, "sites": [["Na", "4i", 0.0998, 0, 0.4275], ["Na", "4i", 0.1621, 0, 0.9468], ["Na", "4i", 0.2832, 0, 0.6976], ["Na", "4i", 0.4857, 0, 0.2274], ["As", "4i", 0.3338, 0, 0.3268], ["S", "2a", 0, 0, 0]], "relaxed_in": "r²SCAN", "starting_structure": "a calculated one from the Alexandria database"}, "values": {"electron_mass_mₑ": 0.15, "electron_density_of_states_mass_mₑ": 0.14, "effective_density_of_conduction_states_at_300_K_per_cm3": 1.4e+18, "conduction_bottom_at": "Γ", "distance_to_the_next_conduction_band_eV": 1.88, "hole_mass_mₑ": 0.88, "hole_masses_by_direction_mₑ": {"along b": 0.33, "at 2° from c": 3.4, "at 2° from the normal to the bc plane": 7.7}, "hole_density_of_states_mass_mₑ": 1.9, "effective_density_of_valence_states_at_300_K_per_cm3": 6.5e+19, "valence_top_at": "zone-boundary point k = (1, 0, 0)", "distance_to_the_next_valence_band_eV": 0.14}, "ground_state": {"method": "r²SCAN", "program": "dft", "energy_above_hull_meV_per_atom": 36, "magnetic_order": "none"}, "notes_on_the_results": {"notes": ["The remaining notes are on the crystal's structure and ground state.", "At its size, the gap in r²SCAN is typically 20 to 40% too narrow, by our tests, and can be under half the real one."]}, "run_times": {"this_property": ["r²SCAN single point with band energies, 6 runs (11 atoms, 96 k-points): from 7 s (bands at 58 k-points) to 17 s (bands at 320 k-points) on 16 vCPUs (Intel Xeon), summing to 69 s.", "BoltzTraP2, band interpolation and Boltzmann transport (11 atoms, 5 bands, 771 irreducible k-points): 25 s on 4 vCPUs (Intel Xeon).", "Together these used 20 vCPU-minutes."]}}